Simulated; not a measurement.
{"formula": "Cd4ZnS5", "space_group": "R3m", "property": "elastic stiffness", "method": {"name": "r²SCAN, from the stresses under strains of about 1% with the atoms relaxed, at 0 K", "program": "dft", "known_error": "In our tests of r²SCAN on semiconductors and insulators without moments, the bulk modulus was typically 6% from the measured one (167 crystals), and the shear modulus 4%, mostly too high (57)."}, "notes": ["The constants are the independent ones, in Voigt's notation, with x along a and y in the plane of a and b.", "The first three moduli are a polycrystal's, as Hill's means of Reuss's and Voigt's bounds, and they give the sound speeds and the Debye temperature. The hydrostatic bulk modulus is a single crystal's, in the limit of zero pressure. The minimum conductivity is Cahill's estimate of what vibrations alone would carry in the same solid fully disordered, at high temperature, and isn't the crystal's.", "An elastically stable crystal can still have unstable vibrations.", "The remaining notes are on the crystal's structure and ground state.", "The gap in r²SCAN is typically 20 to 30% too narrow, by our tests."], "values": {"bulk_modulus_GPa": 62.6, "shear_modulus_GPa": 18.8, "young_modulus_GPa": 51.2, "poisson_ratio": 0.36, "elastically_stable": true, "elastic_constants_GPa": {"C11": 91.1, "C12": 47.9, "C13": 44.8, "C33": 107, "C44": 15.9, "C14": -7.8}, "density_g_per_cm3": 4.64, "hydrostatic_bulk_modulus_GPa": 62.5, "bulk_modulus_bounds_GPa": [62.5, 62.7], "shear_modulus_bounds_GPa": [16.7, 20.8], "universal_anisotropy_index": 1.2, "bulk_over_shear_modulus": 3.34, "young_moduli_along_x_y_z_GPa": [52.7, 52.7, 78.5], "linear_compressibilities_along_x_y_z_per_TPa": [5.74, 5.74, 4.53], "longitudinal_sound_speed_km_per_s": 4.35, "transverse_sound_speed_km_per_s": 2.01, "mean_sound_speed_km_per_s": 2.27, "debye_temperature_K": 233, "minimum_lattice_thermal_conductivity_W_per_m_K": 0.56}, "structure": {"cell": {"a": 4.078, "c": 50.371}, "sites": [["Cd", "3a", 0, 0, 0], ["Cd", "3a", 0, 0, 0.1963], ["Cd", "3a", 0, 0, 0.4019], ["Cd", "3a", 0, 0, 0.5981], ["Zn", "3a", 0, 0, 0.7988], ["S", "3a", 0, 0, 0.0503], ["S", "3a", 0, 0, 0.2465], ["S", "3a", 0, 0, 0.4524], ["S", "3a", 0, 0, 0.6484], ["S", "3a", 0, 0, 0.8449]], "relaxed_in": "r²SCAN", "starting_structure": "a calculated one from the Alexandria database"}, "ground_state": {"method": "r²SCAN", "program": "dft", "energy_above_hull_meV_per_atom": 24, "magnetic_order": "none"}, "run_times": {"this_property": ["r²SCAN relaxation in a fixed cell for the elastic constants, 3 runs (10 atoms, 100 k-points): from 13 s (4 steps) to 20 s (5 steps) on 16 vCPUs, summing to 47 s.", "r²SCAN relaxation in a fixed cell for the elastic constants, 2 runs (10 atoms, 100 k-points): 20 s (1 step) and 49 s (4 steps) on 4 vCPUs (Intel Xeon).", "Together these used 17 vCPU-minutes."]}}